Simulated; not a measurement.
{"formula": "Zr2Pd4Cu3", "space_group": "C2/m", "property": "electric field gradients and quadrupole couplings", "method": {"name": "r²SCAN", "program": "our DFT code", "known_error": "In our tests on 74 crystals, 83 quadrupole couplings of various elements lay typically 10% from the measured ones, and within 25% four times in five, though small ones can be far off."}, "notes": ["The gradients are for atoms at rest. Vzz is the tensor's principal value of largest size. A coupling is the size of eQVzz/h, for the isotope's tabulated quadrupole moment Q (Stone, IAEA, INDC(NDS)-0833, 2021). A site's number counts its element's sites in the structure's order."], "caution": "Some of these results are doubtful; see the notes after them.", "values": {"sites": {"Zr": {"Vzz_1e21_V_per_m2": 3.4, "asymmetry": 0.06, "isotope": "91Zr", "quadrupole_coupling_size_MHz": 14.5, "highest_NQR_line_MHz": 4.33}, "Pd1": {"Vzz_1e21_V_per_m2": -4.78, "asymmetry": 0.57, "isotope": "105Pd", "quadrupole_coupling_size_MHz": 76.3, "highest_NQR_line_MHz": 21.7}, "Pd2": {"Vzz_1e21_V_per_m2": 4.42, "asymmetry": 0.25, "isotope": "105Pd", "quadrupole_coupling_size_MHz": 70.5, "highest_NQR_line_MHz": 20.9}, "Cu1": {"Vzz_1e21_V_per_m2": -5.14, "asymmetry": 0.02, "Vzz_axis": "at 46° to its shortest bond (to Pd)", "isotope": "63Cu", "quadrupole_coupling_size_MHz": 27.3, "highest_NQR_line_MHz": 13.7}, "Cu2": {"Vzz_1e21_V_per_m2": -1.87, "asymmetry": 0.92, "Vzz_axis": "along its bonds to Cu and Pd", "isotope": "63Cu", "quadrupole_coupling_size_MHz": 9.94, "highest_NQR_line_MHz": 5.62}}}, "structure": {"cell": {"a": 8.735, "b": 3.959, "c": 8.295, "beta": 108.37}, "sites": [["Zr", "4i", 0.3235, 0, 0.7705], ["Pd", "4i", 0.0169, 0, 0.3396], ["Pd", "4i", 0.3396, 0, 0.1109], ["Cu", "2a", 0, 0, 0], ["Cu", "4i", 0.3457, 0, 0.4485]], "relaxed_in": "r²SCAN", "starting_structure": "a calculated one from the Alexandria database"}, "ground_state": {"method": "r²SCAN", "program": "our DFT code", "energy_above_hull_meV_per_atom": 79, "magnetic_order": "none"}, "notes_on_the_results": {"notes": ["By Löwdin's projections, Cu1's d orbitals hold 9.72 electrons, and dxy + dx²−y² − (dxz + dyz)/2 − dz² is −0.04, with z along the axis of Vzz; Cu2's d orbitals hold 9.72 electrons, and dxy + dx²−y² − (dxz + dyz)/2 − dz² is −0.02, with z along the axis of Vzz. These counts move charge from anions to cations, so they compare only between sites with like neighbours, and to about 0.03 electron. A positive imbalance makes Vzz more positive, but uneven p orbitals, which aren't counted, often outweigh it.", "The gradient at Pd1 and Pd2 is what is left of large parts that cancel. In our repeats of gradients over 0.3 × 10²¹ V/m² that passed our other checks, our DFT code's and VASP's sizes differed by over a quarter at 3 of 36 sites of Pd and 12 of 55 of Pt.", "At Zr, Pd1 and Pd2, a coarser mesh of k-points may change the gradient by up to a quarter, or by 0.04 × 10²¹ V/m² where it is small.", "Where the asymmetry is near 1, Vzz's sign and axis say little."]}, "run_times": {"this_property": ["Our DFT code, r²SCAN single point with electric field gradients, 2 runs (9 atoms): 32 s (3,456 k-points) and 37 s (1,512 k-points) on 16 vCPUs.", "Our DFT code, r²SCAN single point (9 atoms, 675 k-points): 28 s on 16 vCPUs (Intel Xeon).", "Together these used 26 vCPU-minutes."]}}